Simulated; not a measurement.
{"formula": "AgSeH", "space_group": "Ama2", "property": "refractive index and optical absorption", "method": {"name": "r²SCAN by independent particles, moved to HSE06's gap, without excitons, local fields, phonons or spin–orbit coupling", "program": "dft", "known_error": "In our tests on 54 crystals with direct gaps over 1.2 eV, it missed the refractive index measured below the gap by 3% on average, while Abbe numbers were about a quarter too high, and absorption near the edge was often only half the measured."}, "notes": ["The onsets share the error of HSE06's gap. In our tests on 80 compounds of Cu or Ag, HSE06 missed the measured gap by 0.35 eV on average, and was usually too narrow.", "The remaining notes are on the crystal's structure and ground state.", "r²SCAN puts Cu's and Ag's filled d levels too high, so such a compound's gap is typically 0.6 to 1.1 eV too narrow, and can close."], "caution": "Some of these results are doubtful; see the notes after them.", "structure": {"cell": {"a": 6.036, "b": 6.693, "c": 5.977}, "sites": [["Ag", "4a", 0, 0, 0], ["H", "4b", 0.25, 0.0833, 0.4967], ["Se", "4b", 0.25, 0.2224, 0.3065]], "relaxed_in": "r²SCAN", "starting_structure": "a calculated one, made by putting other elements into a structure from the Materials Project or the Crystallography Open Database and relaxing it with the learned potential PET-OMat"}, "values": {"refractive_index_at_long_wavelengths": 2.41, "electronic_permittivity": 5.82, "refractive_index_at_589_nm": 2.59, "refractive_index_at_589_nm_by_polarisation": {"along a": 2.42, "along b": 2.71, "along c": 2.66}, "birefringence_at_long_wavelengths": 0.07, "birefringence_at_589_nm": 0.298, "abbe_number": null, "onset_of_direct_absorption_at_1_per_μm_eV": 1.33, "onset_above_band_gap_eV": 0.03, "onset_of_direct_absorption_at_10_per_μm_eV": 2.79, "direct_absorption_at_589_nm_per_μm": 2.9, "efficiency_of_an_ideal_solar_cell_0.5_μm_thick_by_direct_absorption_percent": 30.3}, "ground_state": {"method": "r²SCAN", "program": "dft", "energy_above_hull_meV_per_atom": 12, "magnetic_order": "none"}, "notes_on_the_results": {"notes": ["Every transition is moved up by 0.58 eV, which makes the least direct gap 1.30 eV, as in HSE06. That is also its band gap.", "The transition across r²SCAN's least direct gap, at Γ, is allowed: its Kane energy 2|p|²/m is 1.95 eV, as a mean over polarisations (5.9 along a, 0.00 along b and 0.00 along c).", "Some polarisation reaches 1 per μm at 1.30 eV, and at 2.31 eV all of them do, a spread of 1.02 eV. By axis, it is first reached at 1.30 eV along a, 2.31 eV along b and 2.19 eV along c.", "Up to 8 eV, the mean ε₂, smoothed by 0.1 eV, has peaks of 5.6 at 3.7 eV and 5.9 at 7.8 eV.", "Light of 589 nm lies above the direct gap, so the index there is the real part of a complex one, which we haven't tested and which can change fast with the wavelength. The mean index rises by 0.2026 from 656 to 486 nm, for an Abbe number of 7.9, which doesn't count, since the crystal absorbs at or near those wavelengths.", "Sunlight (AM1.5G) offers 35.9 mA/cm² above the band gap of 1.30 eV, of which a film 500 nm thick on a mirror, with no reflection at its front, absorbs 33.0. With only the radiative loss of a perfect absorber with that gap, a film's efficiency would be 30.3%."]}, "run_times": {"this_property": ["HSE06 single point with band energies (6 atoms, 180 k-points, bands at 2 k-points): 30 s on 16 vCPUs (Intel Xeon).", "r²SCAN single point with independent-particle optics (6 atoms, 300 k-points, 75-point k-mesh for the optics, 60 bands, k·p interpolation between the k-points): 70 s on 4 vCPUs (Intel Xeon).", "r²SCAN single point with independent-particle optics (6 atoms, 300 k-points, 1 k-point for the optics, 10 empty bands): 27 s on 4 vCPUs (Intel Xeon).", "Together these used 14 vCPU-minutes."]}}